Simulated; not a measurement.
{"formula": "TbBr2Cl", "space_group": "C2/m", "property": "effective masses", "method": {"name": "r²SCAN+rVV10 without spin–orbit coupling or phonons, as the bare bands' conductivity masses, averaged over each edge's carriers at 300 K", "program": "Our DFT code and BoltzTraP2 26.3.1", "known_error": "We have no test with 4f electrons in the core, and in our tests against HSE06 with spin–orbit coupling, r²SCAN's mean masses were 8% off for the electrons of 12 semiconductors and 13% off for the holes of nine, which were mostly too light."}, "notes": ["The layers lie in the ab plane.", "A carrier's mass is the harmonic mean over directions.", "The distance to the next band is the least at one k-point, among the states within 0.1 eV of the edge.", "Real 4f levels, which are left out, can lie within the gap, and then take the place of a band edge.", "Coordinates of k are in the reciprocal axes of the conventional cell.", "The remaining notes are on the crystal's structure and ground state.", "Tb is calculated as trivalent, with its 4f electrons held in the core, so their moment and levels are left out. Its PAW file is pslibrary's, regenerated with an added f projector that was set by agreement with VASP.", "The gap in r²SCAN+rVV10 is usually too narrow, but the 4f levels that are left out, above all Pr's and Tb's, can really lie inside a wide gap, and make the real one narrower still."], "structure": {"cell": {"a": 7.142, "b": 11.969, "c": 6.702, "beta": 110.16}, "sites": [["Tb", "4g", 0, 0.1652, 0], ["Br", "8j", 0.2438, 0.1716, 0.7498], ["Cl", "4i", 0.2085, 0, 0.2383]], "relaxed_in": "r²SCAN+rVV10", "starting_structure": "a calculated one from the Open Quantum Materials Database"}, "values": {"electron_mass_mₑ": 1.3, "electron_masses_by_direction_mₑ": {"at 18° from a": 1.0, "along b": 1.5, "at 18° from the normal to the ab plane": 1.7}, "electron_mass_within_layers_mₑ": 1.2, "electron_density_of_states_mass_mₑ": 2.7, "effective_density_of_conduction_states_at_300_K_per_cm3": 1.1e+20, "conduction_bottom_at": "zone-boundary point k = (0.5, 0.5, −0.5)", "distance_to_the_next_conduction_band_eV": 0.06, "hole_mass_mₑ": 1.9, "hole_masses_by_direction_mₑ": {"at 2° from [101]": 0.85, "at 2° from [10−1]": 4.4, "along b": 5.7}, "hole_mass_within_layers_mₑ": 2.8, "hole_density_of_states_mass_mₑ": 2.5, "effective_density_of_valence_states_at_300_K_per_cm3": 9.8e+19, "valence_top_at": "zone-boundary point k = (0, 1, 0)", "distance_to_the_next_valence_band_eV": 0.15}, "ground_state": {"method": "r²SCAN+rVV10", "program": "our DFT code", "energy_above_hull_meV_per_atom": 31, "magnetic_order_without_4f_moments": "none"}, "run_times": {"this_property": ["Our DFT code, r²SCAN+rVV10 single point with band energies, 5 runs (8 atoms, 36 k-points): from 9 s (bands at 68 k-points) to 15 s (bands at 257 k-points) on 16 vCPUs (Intel Xeon), summing to 57 s.", "BoltzTraP2, band interpolation and Boltzmann transport (8 atoms, 7 bands, 579 irreducible k-points): 13 s on 4 vCPUs (Intel Xeon).", "Together these used 16 vCPU-minutes."]}}